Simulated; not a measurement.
{"formula": "BaGdZn3GaO7", "space_group": "P6_3mc", "property": "magnetic ground state among collinear orders", "method": {"name": "r²SCAN", "program": "dft", "known_error": "On compounds whose moments are Gd's in our tests, it told rightly whether a magnet has a net moment or is an antiferromagnet in 74 of 88, and gave a net moment to 14 of the 68 antiferromagnets."}, "notes": ["The moments are spins alone, and a site's is that within a sphere whose radius is about 0.4 of its atom's shortest bond.", "The gap in r²SCAN is typically 20 to 30% too narrow, by our tests."], "caution": "Some of these results are doubtful; see the notes after them.", "values": {"magnetic_order": "ferromagnetic", "kind_of_order_is_decided_in_this_method": false, "net_moment_μB_per_formula_unit": 7.0, "magnetisation_T": 0.45, "site_moments_μB": {"Gd": 6.85}}, "structure": {"cell": {"a": 6.368, "c": 10.38}, "sites": [["Ba", "2b", "1/3", "2/3", 0], ["Gd", "2b", "1/3", "2/3", 0.3469], ["Zn", "6c", 0.1701, 0.8299, 0.6614], ["Ga", "2a", 0, 0, 0.4113], ["O", "2a", 0, 0, 0.2311], ["O", "6c", 0.1573, 0.8427, 0.4704], ["O", "6c", 0.4935, 0.5065, 0.2088]], "relaxed_in": "r²SCAN", "starting_structure": "a calculated one from the Open Quantum Materials Database"}, "ground_state": {"method": "r²SCAN", "program": "dft", "energy_above_hull_meV_per_atom": 0}, "notes_on_the_results": {"notes": ["The lowest orders that were compared lie within 1 meV per magnetic atom of each other, so in this method the crystal would order only below about 10 K, if at all, unless other pairs of spins couple more strongly.", "The magnetic order is undecided, since the lowest states are too close to rank with confidence. One of them has opposed spins and no net moment, and the values are for another.", "This is the lowest state found from six collinear starts. The gap depends on the order: in r²SCAN and on the same k-points, another state, with opposed spins and no net moment, has a gap that is 0.06 eV wider."]}}